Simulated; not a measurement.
{"formula": "TiO(SO4)", "space_group": "Pnma", "property": "effective masses", "method": {"name": "r²SCAN without spin–orbit coupling or phonons, as the bare bands' conductivity masses, averaged over each edge's carriers at 300 K", "program": "The DFT code and BoltzTraP2 26.3.1", "known_error": "In our tests against HSE06 with spin–orbit coupling, r²SCAN's mean masses were 8% off for the electrons of 12 semiconductors and 13% off for the holes of nine, which were mostly too light."}, "notes": ["A carrier's mass is the harmonic mean over directions.", "The distance to the next band is the least at one k-point, among the states within 0.1 eV of the edge.", "The remaining notes are on the crystal's structure and ground state.", "A real form can lie above another if it is made at high pressure or temperature. DFT can also misrank two forms, as r²SCAN puts rutile above anatase, and hcp Co above bcc.", "The gap in r²SCAN is typically 20 to 30% too narrow, by our tests."], "caution": "The crystal's structure or ground state is in some doubt; see the notes after the results.", "structure": {"cell": {"a": 11.116, "b": 5.254, "c": 6.585}, "sites": [["Ti", "4c", 0.0563, 0.25, 0.1564], ["S", "4c", 0.3448, 0.25, 0.9767], ["O", "4a", 0, 0, 0], ["O", "4c", 0.2146, 0.25, 0.0205], ["O", "4c", 0.4082, 0.25, 0.1739], ["O", "8d", 0.1258, 0.5189, 0.3641]], "relaxed_in": "r²SCAN", "starting_structure": "a measured one from the Crystallography Open Database"}, "values": {"electron_mass_mₑ": 1.3, "electron_masses_by_direction_mₑ": {"along b": 0.44, "along c": 33, "along a": 50}, "electron_density_of_states_mass_mₑ": 4.2, "effective_density_of_conduction_states_at_300_K_per_cm3": 2.2e+20, "conduction_bottom_at": "Γ", "distance_to_the_next_conduction_band_eV": 0.0, "hole_mass_mₑ": 2.0, "hole_masses_by_direction_mₑ": {"along b": 0.74, "along c": 9.5, "along a": 14}, "hole_density_of_states_mass_mₑ": 5.7, "effective_density_of_valence_states_at_300_K_per_cm3": 3.4e+20, "valence_top_at": "Γ", "distance_to_the_next_valence_band_eV": 0.0}, "ground_state": {"method": "r²SCAN", "program": "dft", "energy_above_hull_meV_per_atom": 6, "magnetic_order": "none"}, "notes_on_the_results": {"notes": ["The remaining notes are on the crystal's structure and ground state.", "Its volume ends 6% larger than in the measured structure from which it began, which is beyond the usual error.", "The crystal lies 6 meV per atom above another structure of this formula, one from the Materials Project in space group C2/c."]}, "run_times": {"this_property": ["r²SCAN single point with band energies, 6 runs (28 atoms, 24 k-points): from 16 s (bands at 36 k-points) to 50 s (bands at 320 k-points) on 16 vCPUs (AMD EPYC), summing to 2.9 min.", "BoltzTraP2, band interpolation and Boltzmann transport (28 atoms, 10 bands, 548 irreducible k-points): 13 s on 4 vCPUs (AMD EPYC).", "Together these used 46 vCPU-minutes."]}}